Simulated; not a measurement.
{"formula": "AgFeCr2O8", "space_group": "P-3m1", "property": "infrared spectrum", "method": {"name": "r²SCAN+U (U = 2.5 eV on Fe and 1 eV on Cr), from the harmonic vibrations at Γ and the Born charges, with those charges from Berry phases, and with the electronic permittivity in HSE06", "program": "dft", "known_error": "In our tests of r²SCAN on 200 measured infrared and Raman lines of 41 crystals, half of the frequencies were within 1.6% and nine in ten within 7%, soft ones worst, but no intensity was compared with a measurement; none of those tests was on a magnet."}, "notes": ["In our tests HSE06's electronic permittivity was 5% below the measured one in MnO, and 7 to 25% below PBEsol+U's in four oxides.", "By symmetry, the optical modes are 4A1g + 5Eg, seen in Raman spectra alone; 5A2u + 6Eu, seen in infrared spectra alone; and A1u + A2g, seen in neither.", "Only a few kinds of bond are examined in naming a mode's motion, so it may also stretch others.", "The lines are at their harmonic, transverse frequencies, and a negative one is imaginary. Stability away from Γ wasn't calculated. Intensities are areas, averaged over directions and for a mole of the formula as it's written. A relative one has the largest as 100, and is null where symmetry forbids the line. Brackets give the direction of the field that is absorbed. Only the main shares of the kinetic energy are given.", "The remaining notes are on the crystal's structure and ground state.", "In our tests on oxides, the gap in r²SCAN with a U missed measured ones by 0.5 eV on average, and was about as often too wide as too narrow.", "r²SCAN+U can choose the wrong magnetic order, or give one to a crystal that really has none."], "caution": "The crystal's structure or ground state is in some doubt; see the notes after the results.", "values": {"infrared_active_lines": 11, "strongest_line_cm-1": null, "as_calculated_for_the_unstable_structure": {"strongest_line_cm-1": 820, "its_intensity_km_per_mol": 9287, "total_intensity_km_per_mol": 14299, "highest_polar_longitudinal_frequency_cm-1": 1039, "lines": [{"frequency_cm-1": -80, "symmetry": "Eg", "relative_intensity": null, "raman_active": true, "kinetic_energy": "O 93%", "motion": "turns CrO₄ groups"}, {"frequency_cm-1": 45, "symmetry": "A2g", "relative_intensity": null, "raman_active": false, "kinetic_energy": "O 100%", "motion": "turns CrO₄ groups"}, {"frequency_cm-1": 70, "symmetry": "Eu (⊥ c)", "relative_intensity": 0, "raman_active": false, "kinetic_energy": "Ag 66%, O 16%"}, {"frequency_cm-1": 114, "symmetry": "Eu (⊥ c)", "relative_intensity": 3, "raman_active": false, "kinetic_energy": "O 91%", "motion": "turns CrO₄ groups"}, {"frequency_cm-1": 124, "symmetry": "A1u", "relative_intensity": null, "raman_active": false, "kinetic_energy": "O 100%", "motion": "turns CrO₄ groups"}, {"frequency_cm-1": 131, "symmetry": "A2u (∥ c)", "relative_intensity": 0, "raman_active": false, "kinetic_energy": "Ag 70%, Cr 16%"}, {"frequency_cm-1": 160, "symmetry": "Eg", "relative_intensity": null, "raman_active": true, "kinetic_energy": "O 67%, Cr 33%", "motion": "shifts CrO₄ groups"}, {"frequency_cm-1": 198, "symmetry": "A1g", "relative_intensity": null, "raman_active": true, "kinetic_energy": "Cr 58%, O 42%", "motion": "shifts CrO₄ groups"}, {"frequency_cm-1": 214, "symmetry": "Eu (⊥ c)", "relative_intensity": 25, "raman_active": false, "kinetic_energy": "Fe 69%, O 28%"}, {"frequency_cm-1": 292, "symmetry": "A2u (∥ c)", "relative_intensity": 4, "raman_active": false, "kinetic_energy": "Fe 80%"}, {"frequency_cm-1": 331, "symmetry": "Eu (⊥ c)", "relative_intensity": 0, "raman_active": false, "kinetic_energy": "O 98%", "motion": "bends CrO₄ groups"}, {"frequency_cm-1": 354, "symmetry": "Eg", "relative_intensity": null, "raman_active": true, "kinetic_energy": "O 100%", "motion": "bends CrO₄ groups"}, {"frequency_cm-1": 372, "symmetry": "A2u (∥ c)", "relative_intensity": 2, "raman_active": false, "kinetic_energy": "O 80%, Cr 15%", "motion": "bends CrO₄ groups"}, {"frequency_cm-1": 385, "symmetry": "A1g", "relative_intensity": null, "raman_active": true, "kinetic_energy": "O 89%", "motion": "bends CrO₄ groups"}, {"frequency_cm-1": 400, "symmetry": "Eg", "relative_intensity": null, "raman_active": true, "kinetic_energy": "O 76%, Cr 24%", "motion": "bends CrO₄ groups"}, {"frequency_cm-1": 410, "symmetry": "Eu (⊥ c)", "relative_intensity": 2, "raman_active": false, "kinetic_energy": "O 69%, Cr 27%", "motion": "bends CrO₄ groups"}, {"frequency_cm-1": 786, "symmetry": "Eg", "relative_intensity": null, "raman_active": true, "kinetic_energy": "O 64%, Cr 36%", "motion": "stretches Cr–O antisymmetrically"}, {"frequency_cm-1": 820, "symmetry": "Eu (⊥ c)", "relative_intensity": 100, "raman_active": false, "kinetic_energy": "O 66%, Cr 34%", "motion": "stretches Cr–O antisymmetrically"}, {"frequency_cm-1": 912, "symmetry": "A2u (∥ c)", "relative_intensity": 10, "raman_active": false, "kinetic_energy": "O 93%", "motion": "stretches Cr–O"}, {"frequency_cm-1": 948, "symmetry": "A1g", "relative_intensity": null, "raman_active": true, "kinetic_energy": "O 99%", "motion": "stretches Cr–O symmetrically"}, {"frequency_cm-1": 1006, "symmetry": "A2u (∥ c)", "relative_intensity": 6, "raman_active": false, "kinetic_energy": "O 76%, Cr 24%", "motion": "stretches Cr–O"}, {"frequency_cm-1": 1024, "symmetry": "A1g", "relative_intensity": null, "raman_active": true, "kinetic_energy": "O 70%, Cr 30%", "motion": "stretches Cr–O antisymmetrically"}]}}, "structure": {"cell": {"a": 5.475, "c": 6.312}, "sites": [["Ag", "1a", 0, 0, 0], ["Fe", "1b", 0, 0, 0.5], ["Cr", "2d", "1/3", "2/3", 0.2261], ["O", "2d", "1/3", "2/3", 0.9751], ["O", "6i", 0.1667, 0.8333, 0.3087]], "relaxed_in": "r²SCAN+U (U = 2.5 eV on Fe and 1 eV on Cr)", "starting_structure": "a calculated one from the Alexandria database"}, "ground_state": {"method": "r²SCAN+U", "program": "dft", "energy_above_hull_meV_per_atom": 27, "magnetic_order": "ferromagnetic", "kind_of_order_is_decided_in_this_method": false}, "notes_on_the_results": {"notes": ["No line or strength counts as a value, since the structure is unstable.", "The Born charges, as means over directions and each element's atoms, are 1.45 for Ag, 5.84 for Fe, 3.96 for Cr and −1.90 for O. A line's dipole needn't follow from the mean Born charges, since their principal values run from 2.54 to 4.67 for Cr and from −5.11 to −0.40 for O.", "An imaginary frequency means that in r²SCAN+U the crystal would distort along that vibration. Moving the atoms along the vibration at 80i cm⁻¹ would lower the space group to C2/m, or further, depending on how its components are combined.", "The remaining notes are on the crystal's structure and ground state.", "The magnetic order is undecided, since the lowest states are too close to rank with confidence."]}, "run_times": {"this_property": ["r²SCAN+U finite-difference Γ-point phonons with their ground state (12 atoms, 144 k-points, spin-polarised): 1.9 min on 16 vCPUs (AMD EPYC).", "r²SCAN+U single point with Berry-phase polarisation (12 atoms, 294 k-points, spin-polarised): 21 s on 4 vCPUs (AMD EPYC).", "r²SCAN+U single point with Berry-phase polarisation, 10 runs (12 atoms, 294 k-points, spin-polarised): 18 to 29 s each on 16 vCPUs, summing to 3.6 min.", "HSE06 single point (12 atoms, 4×4×4 k-mesh, spin-polarised): 30 s on 16 vCPUs (AMD EPYC).", "HSE06 DFPT permittivity and Born charges with their ground state (12 atoms, 4×4×4 k-mesh, further k-points of its own for the field's response, spin-polarised): 3.9 min on 32 vCPUs (Intel Xeon).", "Together these used 3.7 vCPU-hours."]}}